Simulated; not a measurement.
{"material": "amorphous SiO₂/largely crystalline HfO₂ with an oxide layer of 75% Pm and 25% Eu", "family": "dipole layers between amorphous silica and largely crystalline hafnia", "design": {"dopant": "Eu", "codopant": "Pm", "share": 75}, "added_cations_1e14_per_cm2": {"Eu": 1.81, "Pm": 5.44}, "method": "Learned potentials made this structure. NEP89 quenched the two films, and PET-MAD relaxed them, and then, with every mass set to 25 u, melted the middle of the stack at 5000 K, held it at 3200 K for 4.5 ps, cooled it to 1400 K in 9 ps and then to 100 K, and relaxed it. r²SCAN in VASP at 420 eV (PAW, Γ point, dipole correction) then relaxed it for up to 12 steps, towards 0.12 eV/Å. Atoms tagged 0 stayed where the potentials put them, and those tagged 2 moved as one body. A threshold shift is the vacuum step of a blank, which is the same stack with a layer of HfO₂, less this stack's. The learned potential is poor for open 4f shells, so it melted Y in place of Eu, and only the DFT relaxation tells the two apart. There Eu is trivalent, with its 4f electrons held in the core, so their levels are left out of the gap. The learned potential is poor for open 4f shells, so it melted La in place of Pm, and only the DFT relaxation tells the two apart. There Pm is trivalent, with its 4f electrons held in the core, so their levels are left out of the gap. Our DFT code has no PAW file of Eu, Gd or Yb with 4f in the core, so VASP calculated these cells. The undoped ones are our DFT code's.", "check_against_measurements": "This method missed its check: for six elements, differences between mean shifts were 0.32 V off, where 0.25 was allowed and predicting no change gives 0.44. That supports a large change's direction, and not its size. The other quantities are unchecked. No measured shift was compared for Eu. No measured shift was compared for Pm.", "limits": "There is no silicon channel, gate metal or fixed charge, and the layer was put at the interface by hand. The potentials have no explicit long-range electrostatics. PET-MAD's energies favour large dipoles more than r²SCAN's do, so it probably exaggerates differences between layers. The slab's free faces can set its gap. The melt's height is fixed by an assumed volume for each oxide, which the added thickness mostly repeats.", "note": "This is one small glass. Its step scatters from glass to glass by 0.6 to 1.2 V, depending on the layer, so only the mean of many is a prediction. A state's shares are of its weight inside VASP's PAW spheres, and another division would give other shares.", "caution": "Some of these results are doubtful; see the notes after them.", "zero_of_the_shifts": "The blank only adds HfO₂ to HfO₂, which should shift nothing, yet its vacuum step lies 0.26 ± 0.05 V from that of the stack with no layer, for an unknown cause. So the zero of these shifts is unsure by about that much, and those from the blank were mostly more negative than the measured ones.", "threshold_shift_of_all_cells_V": {"mean": -0.5, "standard_error": 0.063, "cells": 128, "mean_from_the_stack_with_no_layer": -0.236}, "r2SCAN": {"vacuum_step_hafnia_less_silica_eV": -0.881, "slab_gap_eV": 4.404, "highest_filled_state_shares": {"Si": 0.0, "O": 0.95, "Hf": 0.05, "Eu": 0.0, "Pm": 0.0}, "lowest_empty_state_shares": {"Si": 0.04, "O": 0.27, "Hf": 0.16, "Eu": 0.1, "Pm": 0.43}, "threshold_shift_V": -0.914, "largest_force_left_eV_per_angstrom": 0.178, "dopants": {"Eu": {"effective_coordination_number": 6.2, "oxygen_bond_angstrom": 2.301, "share_of_its_oxygens_on_Si": 0.08, "share_of_its_oxygens_on_Hf": 1.0}, "Pm": {"effective_coordination_number": 4.53, "oxygen_bond_angstrom": 2.307, "share_of_its_oxygens_on_Si": 0.8, "share_of_its_oxygens_on_Hf": 0.32}}, "Si_O_Si_bridges": 39, "oxygens_on_one_Si": 18, "O_O_bonds": 0}, "structure_from_the_learned_potentials": {"cell_angstrom": [10.5, 10.5, 29.0], "elements": "Si O O Si O O Si O O O O O O O O O O O Si Si O Si O O O O Si Si O O Si O O Si Si O Si O Si Si O O O O Si Si O O O O O O O Si Si O O O Si Si Si O O Si O O O Si O O O Si O O O O Hf O O O O Hf O O O O Hf O O O O O O Hf O Hf O O Hf O O O O Hf Hf Hf Hf Hf O Hf Hf Hf Hf O Hf Hf Hf O Hf O O O O Hf O Hf O O O O O O O O O O Hf O O Hf O Hf O O Eu Pm O Pm O Eu O O O O O O Pm O Pm O O Pm O Pm", "tags": "00100110100011011001000010011011101100100111100001101101110010010111010111121121111211222212122221221222112121112122112211122111221212221122211211111111111111111111", "positions_angstrom": [[9.808, 4.388, 5.953], [6.827, 3.411, 7.747], [7.218, 3.568, 13.904], [0.954, 9.727, 6.401], [6.502, 7.398, 5.405], [7.134, 8.882, 14.436], [3.028, 4.509, 9.117], [2.878, 5.903, 8.309], [8.34, 7.479, 9.766], [0.759, 0.532, 5.415], [5.803, 4.938, 5.957], [9.678, 7.114, 7.409], [5.468, 6.031, 12.226], [4.935, 10.069, 10.592], [9.866, 4.404, 7.568], [3.242, 8.481, 9.098], [1.23, 3.234, 11.968], [4.779, 7.23, 7.242], [6.358, 0.833, 6.389], [9.714, 10.136, 10.866], [8.28, 4.0, 5.559], [10.03, 7.358, 5.845], [0.396, 3.266, 5.46], [7.738, 0.859, 7.287], [6.218, 4.5, 10.104], [0.888, 8.255, 5.719], [6.811, 3.658, 6.151], [9.709, 7.135, 10.638], [2.52, 9.486, 11.402], [4.859, 0.7, 7.105], [0.009, 4.421, 9.076], [4.268, 8.643, 13.113], [5.029, 6.843, 9.758], [3.263, 0.778, 7.539], [5.829, 3.328, 9.041], [3.627, 4.892, 10.622], [3.914, 7.117, 8.585], [10.159, 9.804, 7.423], [5.245, 1.14, 11.183], [6.037, 6.415, 6.6], [4.265, 3.652, 8.566], [0.3, 0.875, 11.186], [5.872, 1.942, 9.875], [1.566, 3.889, 9.05], [5.196, 5.571, 10.751], [0.844, 1.93, 6.266], [7.196, 6.24, 7.759], [6.655, 10.052, 5.408], [10.175, 5.834, 5.279], [3.932, 1.822, 11.79], [10.46, 5.905, 9.803], [2.39, 1.992, 6.828], [9.232, 6.611, 12.06], [3.409, 9.776, 10.059], [7.415, 8.677, 5.802], [10.409, 8.64, 10.627], [9.831, 3.309, 10.057], [3.094, 0.622, 9.165], [9.21, 0.554, 7.934], [8.287, 7.394, 8.177], [10.42, 2.501, 11.376], [6.299, 2.237, 5.544], [8.869, 8.301, 5.158], [2.712, 8.464, 12.764], [10.222, 1.77, 7.465], [6.101, 3.41, 16.227], [8.686, 10.019, 12.088], [6.202, 4.372, 14.868], [7.6, 8.695, 7.444], [9.006, 0.228, 9.503], [2.43, 9.941, 7.069], [0.917, 3.655, 15.496], [2.639, 7.861, 19.85], [4.258, 5.292, 18.269], [0.646, 3.03, 18.768], [6.167, 8.966, 23.831], [6.098, 9.299, 18.524], [7.875, 0.005, 18.186], [2.669, 8.969, 23.833], [9.676, 0.432, 20.135], [1.086, 4.987, 14.517], [9.686, 4.335, 18.202], [2.738, 2.63, 20.02], [4.414, 6.563, 21.829], [9.591, 8.007, 19.545], [3.728, 1.244, 15.011], [4.412, 2.565, 23.405], [9.665, 6.527, 23.79], [0.916, 9.288, 22.02], [2.665, 3.714, 23.842], [9.225, 2.531, 12.471], [6.163, 1.272, 23.776], [4.532, 8.056, 18.035], [2.666, 10.403, 22.3], [0.908, 1.317, 21.82], [6.168, 10.404, 22.303], [4.411, 1.313, 21.819], [4.593, 0.162, 18.122], [9.667, 10.407, 22.306], [9.667, 8.971, 23.838], [9.667, 5.441, 20.104], [4.416, 9.286, 22.014], [7.916, 1.316, 21.824], [4.417, 7.819, 23.41], [1.034, 1.362, 19.743], [9.728, 9.431, 18.066], [0.913, 2.565, 23.41], [4.097, 2.8, 15.991], [6.16, 3.714, 23.833], [0.904, 6.836, 19.618], [7.88, 6.75, 19.645], [7.81, 7.588, 15.737], [7.918, 7.82, 23.41], [6.221, 5.449, 20.148], [6.164, 5.154, 22.309], [2.664, 5.155, 22.315], [2.564, 4.105, 18.627], [0.836, 0.184, 18.097], [0.916, 7.821, 23.415], [9.664, 1.275, 23.78], [0.97, 8.089, 17.755], [2.687, 0.122, 20.125], [8.363, 2.9, 18.646], [9.666, 5.157, 22.316], [7.919, 6.565, 21.828], [4.4, 6.748, 19.655], [8.004, 5.5, 18.041], [6.196, 7.929, 19.982], [7.916, 4.039, 22.023], [7.92, 9.288, 22.017], [6.145, 0.068, 20.188], [2.666, 6.526, 23.786], [9.349, 6.574, 15.016], [2.662, 1.272, 23.771], [0.915, 4.041, 22.028], [6.169, 6.524, 23.78], [4.416, 1.472, 19.68], [2.278, 3.677, 16.455], [4.411, 4.036, 22.018], [7.914, 2.568, 23.41], [9.663, 3.716, 23.842], [7.809, 1.343, 19.718], [6.107, 2.539, 19.85], [0.912, 6.568, 21.832], [2.747, 9.357, 18.288], [7.97, 1.057, 13.709], [2.564, 5.395, 20.204], [0.801, 7.487, 15.426], [9.483, 8.917, 16.152], [6.231, 4.098, 18.378], [1.761, 9.166, 13.905], [4.573, 4.219, 14.501], [4.17, 2.75, 18.003], [0.987, 5.496, 18.104], [6.306, 0.765, 12.345], [9.992, 3.897, 16.237], [9.171, 4.829, 13.489], [0.917, 2.307, 14.641], [2.26, 1.009, 13.246], [6.719, 5.88, 15.147], [7.481, 7.99, 17.708], [6.325, 8.456, 12.354], [2.228, 6.935, 12.637], [2.848, 4.783, 12.89]]}, "structure_after_r2SCAN": {"cell_angstrom": [10.5, 10.5, 29.0], "elements": "Si O O Si O O Si O O O O O O O O O O O Si Si O Si O O O O Si Si O O Si O O Si Si O Si O Si Si O O O O Si Si O O O O O O O Si Si O O O Si Si Si O O Si O O O Si O O O Si O O O O Hf O O O O Hf O O O O Hf O O O O O O Hf O Hf O O Hf O O O O Hf Hf Hf Hf Hf O Hf Hf Hf Hf O Hf Hf Hf O Hf O O O O Hf O Hf O O O O O O O O O O Hf O O Hf O Hf O O Eu Pm O Pm O Eu O O O O O O Pm O Pm O O Pm O Pm", "tags": "00100110100011011001000010011011101100100111100001101101110010010111010111121121111211222212122221221222112121112122112211122111221212221122211211111111111111111111", "positions_angstrom": [[9.808, 4.388, 5.953], [6.827, 3.411, 7.747], [7.049, 3.526, 13.576], [0.954, 9.727, 6.401], [6.502, 7.398, 5.405], [7.027, 8.864, 14.304], [3.039, 4.518, 9.133], [2.878, 5.903, 8.309], [8.362, 7.466, 9.768], [0.759, 0.532, 5.415], [5.803, 4.938, 5.957], [9.678, 7.114, 7.409], [5.618, 6.182, 12.162], [4.935, 10.02, 10.482], [9.866, 4.404, 7.568], [3.197, 8.463, 9.088], [1.369, 3.214, 11.841], [4.779, 7.23, 7.242], [6.358, 0.833, 6.389], [9.732, 10.165, 10.875], [8.28, 4.0, 5.559], [10.03, 7.358, 5.845], [0.396, 3.266, 5.46], [7.738, 0.859, 7.287], [6.21, 4.493, 10.116], [0.888, 8.255, 5.719], [6.811, 3.658, 6.151], [9.739, 7.135, 10.638], [2.479, 9.559, 11.354], [4.859, 0.7, 7.105], [0.022, 4.437, 9.07], [4.224, 8.706, 13.041], [5.04, 6.858, 9.733], [3.263, 0.778, 7.539], [5.831, 3.334, 9.037], [3.65, 4.936, 10.641], [3.914, 7.117, 8.585], [10.159, 9.804, 7.423], [5.237, 1.092, 11.074], [6.037, 6.415, 6.6], [4.265, 3.652, 8.566], [0.295, 0.922, 11.203], [5.902, 1.92, 9.814], [1.578, 3.898, 9.039], [5.236, 5.616, 10.753], [0.844, 1.93, 6.266], [7.196, 6.24, 7.759], [6.655, 10.052, 5.408], [10.175, 5.834, 5.279], [3.93, 1.761, 11.676], [10.503, 5.933, 9.771], [2.39, 1.992, 6.828], [9.305, 6.553, 12.049], [3.38, 9.775, 10.015], [7.415, 8.677, 5.802], [10.403, 8.659, 10.649], [9.84, 3.336, 10.066], [3.073, 0.635, 9.151], [9.21, 0.554, 7.934], [8.287, 7.394, 8.177], [10.471, 2.563, 11.385], [6.299, 2.237, 5.544], [8.869, 8.301, 5.158], [2.672, 8.548, 12.716], [10.222, 1.77, 7.465], [5.918, 3.474, 15.884], [8.703, 10.079, 12.098], [6.04, 4.39, 14.506], [7.6, 8.695, 7.444], [9.016, 0.231, 9.504], [2.43, 9.941, 7.069], [0.869, 3.765, 15.263], [2.563, 7.973, 19.478], [4.162, 5.418, 18.007], [0.571, 3.146, 18.498], [6.092, 9.101, 23.526], [6.054, 9.428, 18.282], [7.812, 0.13, 17.91], [2.593, 9.104, 23.528], [9.599, 0.55, 19.853], [0.894, 5.081, 14.258], [9.62, 4.445, 17.931], [2.66, 2.74, 19.735], [4.338, 6.699, 21.524], [9.543, 8.118, 19.278], [3.75, 1.251, 14.825], [4.336, 2.701, 23.1], [9.59, 6.662, 23.485], [0.84, 9.423, 21.715], [2.59, 3.849, 23.538], [9.343, 2.669, 12.549], [6.087, 1.408, 23.471], [4.544, 8.152, 17.762], [2.59, 10.538, 21.995], [0.832, 1.453, 21.515], [6.092, 10.539, 21.998], [4.336, 1.448, 21.514], [4.586, 0.288, 17.842], [9.591, 10.543, 22.001], [9.592, 9.106, 23.533], [9.577, 5.546, 19.813], [4.341, 9.421, 21.709], [7.84, 1.452, 21.519], [4.342, 7.955, 23.105], [0.957, 1.469, 19.447], [9.64, 9.528, 17.786], [0.837, 2.701, 23.105], [3.941, 2.873, 15.727], [6.085, 3.85, 23.528], [0.833, 6.953, 19.33], [7.814, 6.875, 19.369], [7.724, 7.607, 15.591], [7.843, 7.955, 23.105], [6.158, 5.587, 19.848], [6.088, 5.289, 22.004], [2.589, 5.29, 22.01], [2.479, 4.226, 18.368], [0.71, 0.302, 17.802], [0.841, 7.957, 23.11], [9.588, 1.41, 23.476], [0.851, 8.182, 17.412], [2.611, 0.239, 19.802], [8.302, 3.024, 18.382], [9.59, 5.292, 22.011], [7.843, 6.701, 21.523], [4.341, 6.878, 19.368], [7.966, 5.645, 17.719], [6.14, 8.058, 19.736], [7.841, 4.175, 21.718], [7.844, 9.424, 21.712], [6.088, 0.193, 19.912], [2.59, 6.662, 23.481], [9.264, 6.598, 14.969], [2.586, 1.408, 23.466], [0.839, 4.176, 21.723], [6.093, 6.659, 23.476], [4.332, 1.588, 19.389], [2.208, 3.915, 16.23], [4.335, 4.172, 21.713], [7.838, 2.703, 23.105], [9.587, 3.852, 23.537], [7.74, 1.466, 19.435], [6.027, 2.635, 19.548], [0.836, 6.704, 21.527], [2.698, 9.491, 17.872], [7.91, 1.193, 13.499], [2.476, 5.526, 19.924], [0.637, 7.658, 15.17], [9.36, 9.023, 15.876], [6.161, 4.204, 18.048], [1.73, 9.304, 13.833], [4.405, 4.285, 14.156], [4.052, 2.845, 17.715], [0.888, 5.604, 17.843], [6.29, 0.674, 12.216], [9.902, 3.881, 15.958], [8.94, 4.923, 13.529], [1.16, 2.415, 14.466], [2.317, 1.051, 13.095], [6.729, 5.83, 14.819], [7.473, 8.117, 17.528], [6.238, 8.544, 12.286], [2.141, 7.038, 12.6], [2.638, 4.88, 12.764]]}, "notes_on_the_results": {"known_limit": "Where our DFT code holds a lanthanide's 4f shell in the core, it uses pslibrary's PAW files with an added f projector. That projector was set by agreement with VASP, so a repeat in VASP isn't wholly independent. "}, "run_times": ["melt and quench of 2 cells with the learned potential PET-MAD, 64 runs (164 atoms): 1,916 to 7,999 s each on 4 vCPUs (AMD EPYC, Intel Xeon).", "r²SCAN relaxation in VASP, 128 runs (164 atoms): 861 to 7,116 s each on 16 vCPUs (AMD EPYC, Intel Xeon).", "HSE06 single point in VASP, 4 runs (164 atoms): 1,146 to 2,007 s each on 16 vCPUs (AMD EPYC)."]}